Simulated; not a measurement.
{"formula": "C4H12GaNO", "space_group": "P2_1/c", "property": "orbital make-up of the electronic states", "method": {"name": "r²SCAN+rVV10, with Löwdin's projections of the states", "program": "our DFT code", "known_error": "In our tests on 61 crystals, our DFT code and VASP agreed within 0.05 eV on a centre and 1 point on a share nine times in ten, but another choice of orbitals often changes a share by 10 to 60% of itself, and typically moves a centre by 0.1 eV, or by 0.3 for an early metal's d and 0.7 for a metal's p."}, "notes": ["Our DFT code projects the states on free atoms' orbitals, made orthogonal by Löwdin's method, and our own script averages over energy, so counts and shares are approximate.", "A shell's centre is the mean energy of the middle 80% of its filled states, over all its element's atoms, and its marks are the means around their 10% and 90% points. Its count includes its share of the bonds, so a formally empty shell has one too.", "Energies are from the valence-band top, and states are counted down to −12 eV, or −17 for Ga 4s. A shell may have gaps between its marks, so its centre is a mean and needn't be a level. Weight in a distant band can pull a mark far out, and the centre too.", "The shares of the highest filled and the lowest empty state are means over any states that are degenerate with them. Those within 0.3 eV can differ, since a flatter band nearby can outweigh that state.", "The remaining notes are on the crystal's structure and ground state.", "In a crystal of molecules, the gap in r²SCAN+rVV10 was typically 35 to 45% narrower than by G₀W₀ in our tests."], "caution": "Some of these results are doubtful; see the notes after them.", "values": {"filled_shells": {"N 2p": {"electrons_per_atom": 2.9, "centre_eV": -5.45, "lower_mark_eV": -7.7, "upper_mark_eV": -0.7}, "H 1s": {"electrons_per_atom": 0.7, "centre_eV": -5.62, "lower_mark_eV": -11.4, "upper_mark_eV": -3.2}, "Ga 4s": {"electrons_per_atom": 0.8, "centre_eV": -5.76, "lower_mark_eV": -12.4, "upper_mark_eV": -2.6}, "Ga 4p": {"electrons_per_atom": 1.1, "centre_eV": -3.46, "lower_mark_eV": -11.0, "upper_mark_eV": -0.7}, "C 2p": {"electrons_per_atom": 3.4, "centre_eV": -4.3, "lower_mark_eV": -7.1, "upper_mark_eV": -1.4}, "O 2p": {"electrons_per_atom": 4.6, "centre_eV": -2.64, "lower_mark_eV": -7.4, "upper_mark_eV": -0.2}}, "shares_within_0.3_eV_of_the_valence_band_top_percent": {"O 2p": 52, "N 2p": 24, "C 2p": 10, "H 1s": 6, "Ga 4p": 1, "the rest": 6}, "shares_within_0.3_eV_of_the_conduction_band_bottom_percent": {"H 1s": 39, "Ga 4s": 6, "C 2p": 3, "Ga 4p": 3, "N 2p": 3, "O 2p": 1, "the rest": 46}, "shares_of_the_highest_filled_state_percent": {"O 2p": 53, "N 2p": 25, "C 2p": 9, "H 1s": 6, "Ga 4p": 2, "the rest": 6}, "shares_of_the_lowest_empty_state_percent": {"H 1s": 41, "Ga 4s": 6, "N 2p": 3, "C 2p": 2, "Ga 4p": 2, "O 2p": 1, "the rest": 46}}, "structure": {"cell": {"a": 6.869, "b": 8.519, "c": 11.316, "beta": 99.59}, "sites": [["N", "4e", 0.0656, 0.1118, 0.382], ["H", "4e", 0.0096, 0.7446, 0.276], ["H", "4e", 0.0529, 0.5393, 0.2907], ["H", "4e", 0.1238, 0.5869, 0.5065], ["H", "4e", 0.1935, 0.1108, 0.2256], ["H", "4e", 0.1688, 0.1581, 0.9122], ["H", "4e", 0.2147, 0.2168, 0.539], ["H", "4e", 0.3473, 0.5965, 0.6098], ["H", "4e", 0.3045, 0.0996, 0.7172], ["H", "4e", 0.3571, 0.1962, 0.4213], ["H", "4e", 0.3439, 0.6441, 0.4574], ["H", "4e", 0.4373, 0.5741, 0.261], ["H", "4e", 0.509, 0.0467, 0.6491], ["Ga", "4e", 0.2082, 0.626, 0.065], ["C", "4e", 0.0487, 0.1284, 0.2516], ["C", "4e", 0.2116, 0.2237, 0.4427], ["C", "4e", 0.2608, 0.6528, 0.5316], ["C", "4e", 0.3814, 0.4991, 0.1842], ["O", "4e", 0.1325, 0.5453, 0.9079]], "relaxed_in": "r²SCAN+rVV10", "starting_structure": "a measured one from the Crystallography Open Database"}, "ground_state": {"method": "r²SCAN+rVV10", "program": "our DFT code", "energy_above_hull_meV_per_atom": 226, "magnetic_order": "none"}, "notes_on_the_results": {"notes": ["What a shell has below the lowest energy that is counted, as in the 2s bands of N, O and F, is left out, so its count can be short. That limit may run through a band here, so the marks and centres of H 1s and Ga 4p may depend on it.", "The rest of the states lies in shells that aren't named, such as most elements' outer s, or in no orbital, as between the atoms. At the conduction-band bottom it is so large that the named shells are a poor description.", "The remaining notes are on the crystal's structure and ground state.", "Its volume ends 6% smaller than in the measured structure from which it began. The calculation leaves out thermal and zero-point expansion."]}, "run_times": {"this_property": ["Our DFT code, r²SCAN+rVV10 single point with density of states (76 atoms, 36 k-points, 280-point k-mesh for the density of states): 3.2 min on 16 vCPUs (Intel Xeon)."]}}